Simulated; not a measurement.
{"formula": "Ba8In3", "space_group": "Pm-3m", "property": "electric field gradients and quadrupole couplings", "method": {"name": "r²SCAN", "program": "dft", "known_error": "In our tests on 74 crystals, 83 quadrupole couplings of various elements lay typically 10% from the measured ones, and within 25% four times in five, though small ones can be far off."}, "notes": ["The gradients are for atoms at rest. Vzz is the tensor's principal value of largest size. A coupling is the size of eQVzz/h, for the isotope's tabulated quadrupole moment Q (Stone, IAEA, INDC(NDS)-0833, 2021).", "Spin–orbit coupling is left out, which can move the gradients at and beside In. In our tests it moved some heavy elements' by next to nothing, and Bi's in Bi₂Se₃ by over half."], "caution": "Some of these results are doubtful; see the notes after them.", "values": {"sites": {"Ba": {"Vzz_1e21_V_per_m2": 8.29, "asymmetry": 0.0, "isotope": "137Ba", "quadrupole_coupling_size_MHz": 47.3, "highest_NQR_line_MHz": 23.7}, "In": {"Vzz_1e21_V_per_m2": -3.52, "asymmetry": 0.0, "Vzz_axis": "along ⟨100⟩", "isotope": "115In", "quadrupole_coupling_size_MHz": 65.6, "highest_NQR_line_MHz": 10.9}}}, "structure": {"cell": {"a": 8.453}, "sites": [["Ba", "8g", 0.2567, 0.2567, 0.2567], ["In", "3c", 0, 0.5, 0.5]], "relaxed_in": "r²SCAN", "starting_structure": "a calculated one from the Alexandria database"}, "ground_state": {"method": "r²SCAN", "program": "dft", "energy_above_hull_meV_per_atom": 87, "magnetic_order": "none"}, "notes_on_the_results": {"notes": ["Among the atoms of In, Vzz lies along 3 different directions.", "By Löwdin's projections, In's p orbital along the axis of Vzz holds 0.87 electrons, and the two across it 0.87 each on average. These counts move charge from anions to cations, so they compare only between sites with like neighbours, and to about 0.03 electron. In our tests an imbalance of under 0.2 electron followed the gradient poorly.", "At Ba, a coarser mesh of k-points may change the gradient by up to a quarter, or by 0.04 × 10²¹ V/m² where it is small.", "The remaining notes are on the crystal's structure and ground state.", "Another structure of this formula, one built by analogy with a form of Ca₈In₃, in space group P-1, lies 79 meV per atom below the crystal."]}, "run_times": {"this_property": ["r²SCAN single point with electric field gradients (11 atoms, 500 k-points): 13 s on 16 vCPUs (Intel Xeon).", "r²SCAN single point with electric field gradients (11 atoms, 256 k-points): 29 s on 4 vCPUs (Intel Xeon).", "r²SCAN single point (11 atoms, 256 k-points, spin-polarised): 42 s on 16 vCPUs (Intel Xeon).", "Together these used 17 vCPU-minutes."]}}